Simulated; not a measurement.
{"formula": "Ba2B10O17", "space_group": "P-1", "property": "refractive index and optical absorption", "method": {"name": "r²SCAN by independent particles, moved to HSE06's gap, without excitons, local fields, phonons or spin–orbit coupling", "program": "dft", "known_error": "In our tests on 54 crystals with direct gaps over 1.2 eV, it missed the refractive index measured below the gap by 3% on average, while Abbe numbers were about a quarter too high, and absorption near the edge was often only half the measured."}, "notes": ["The onsets share the error of HSE06's gap. In our tests on 19 crystals other than halides to which it gave over 6 eV, HSE06 missed the measured gap, mostly an edge of absorption, by 0.65 eV on average, and was usually too narrow.", "The remaining notes are on the crystal's structure and ground state.", "The gap in r²SCAN is typically 20 to 30% too narrow, by our tests."], "structure": {"cell": {"a": 6.733, "b": 9.926, "c": 10.116, "alpha": 76.09, "beta": 82.74, "gamma": 72.87}, "sites": [["Ba", "2i", 0.2279, 0.4776, 0.2096], ["Ba", "2i", 0.2477, 0.022, 0.278], ["B", "2i", 0.0143, 0.7686, 0.4741], ["B", "2i", 0.1356, 0.2497, 0.9799], ["B", "2i", 0.2164, 0.707, 0.8839], ["B", "2i", 0.2365, 0.5045, 0.5308], ["B", "2i", 0.2469, 0.1071, 0.6979], ["B", "2i", 0.2728, 0.7992, 0.6299], ["B", "2i", 0.2698, 0.9905, 0.9532], ["B", "2i", 0.3008, 0.3894, 0.7828], ["B", "2i", 0.3577, 0.2436, 0.4765], ["B", "2i", 0.4961, 0.271, 0.9892], ["O", "2i", 0.0508, 0.1337, 0.6603], ["O", "2i", 0.0707, 0.6655, 0.9774], ["O", "2i", 0.1211, 0.6242, 0.4482], ["O", "2i", 0.1343, 0.0976, 0.0087], ["O", "2i", 0.1603, 0.3118, 0.8327], ["O", "2i", 0.1565, 0.7768, 0.7538], ["O", "2i", 0.1675, 0.8293, 0.5153], ["O", "2i", 0.1667, 0.2312, 0.4301], ["O", "2i", 0.2491, 0.498, 0.6674], ["O", "2i", 0.2948, 0.2629, 0.0552], ["O", "2i", 0.3216, 0.0087, 0.8155], ["O", "2i", 0.3462, 0.3952, 0.4693], ["O", "2i", 0.3643, 0.866, 0.0396], ["O", "2i", 0.3975, 0.1577, 0.6145], ["O", "2i", 0.4157, 0.6703, 0.9194], ["O", "2i", 0.4689, 0.374, 0.8519], ["O", "2i", 0.4742, 0.8022, 0.6257]], "relaxed_in": "r²SCAN", "starting_structure": "a calculated one from the Alexandria database"}, "values": {"refractive_index_at_long_wavelengths": 1.63, "electronic_permittivity": 2.65, "refractive_index_at_589_nm": 1.64, "refractive_index_at_589_nm_by_polarisation": {"at 15° from b": 1.61, "at 26° from a": 1.64, "at 36° from c": 1.67}, "birefringence_at_long_wavelengths": 0.057, "birefringence_at_589_nm": 0.059, "abbe_number": 82, "onset_of_direct_absorption_at_1_per_μm_eV": 7.91, "onset_above_band_gap_eV": 0.28, "onset_of_direct_absorption_at_10_per_μm_eV": 8.83, "direct_absorption_at_589_nm_per_μm": 0, "efficiency_of_an_ideal_solar_cell_0.5_μm_thick_by_direct_absorption_percent": 0.0}, "ground_state": {"method": "r²SCAN", "program": "dft", "energy_above_hull_meV_per_atom": 0, "magnetic_order": "none"}, "notes_on_the_results": {"notes": ["Every transition is moved up by 1.17 eV, which makes the least direct gap 7.72 eV, as in HSE06. The band gap in HSE06 is 7.63 eV, and without phonons nothing is absorbed between the two.", "The transition across r²SCAN's least direct gap, at Γ, is weak: its Kane energy 2|p|²/m is 0.05 eV, as a mean over polarisations. The first transition at that point whose mean Kane energy is 1 eV or more lies 1.27 eV higher.", "Some polarisation reaches 1 per μm at 7.86 eV, and at 8.05 eV all of them do, a spread of 0.19 eV. The first polarisation lies at 31° from c and the last at 28° from a, 57° apart.", "Up to 15 eV, the mean ε₂, smoothed by 0.1 eV, has a peak of 3.3 at 10.6 eV."]}, "run_times": {"this_property": ["HSE06 single point with band energies (58 atoms, 12 k-points, bands at 7 k-points): 43 s on 32 vCPUs (AMD EPYC).", "r²SCAN single point with independent-particle optics (58 atoms, 36 k-points, 18-point k-mesh for the optics, 337 bands, k·p interpolation between the k-points): 82 s on 16 vCPUs (AMD EPYC).", "r²SCAN single point with independent-particle optics (58 atoms, 36 k-points, 1 k-point for the optics, 133 empty bands): 40 s on 16 vCPUs (AMD EPYC).", "Together these used 55 vCPU-minutes."]}}